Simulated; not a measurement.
{"formula": "TiMoC2", "space_group": "R3m", "property": "vacancy", "of": {"defect": "Mo vacancy", "charge": 0}, "method": {"name": "r²SCAN supercell, relaxed in a fixed cell", "program": "dft", "known_error": "In 25 pure metals the vacancy's energy was 0.3 eV from the measured one on average and up to 1.1 eV off; no alloy or metallic compound was checked, and of magnetic compounds only two oxides, whose O vacancies were 0.3 and 0.9 eV too high."}, "notes": ["It is in a supercell of 100 atoms that repeats every 10.1 Å.", "In the compound the chemical potential of Mo is at most its element's, and wherever it is lower, the vacancy costs less by as much."], "values": {"formation_energy_with_its_atom_put_in_its_element_eV": 7.22, "the_same_with_no_atom_moved_eV": 8.29, "element_as": "bcc Mo (space group Im-3m)", "change_of_net_moment_muB": 0.0}, "structure": {"cell": {"a": 3.005, "c": 15.748}, "sites": [["Ti", "3a", 0, 0, 0], ["Mo", "3a", 0, 0, 0.1758], ["C", "3a", 0, 0, 0.4226], ["C", "3a", 0, 0, 0.5902]], "relaxed_in": "r²SCAN", "starting_structure": "a calculated one from the Alexandria database"}, "ground_state": {"method": "r²SCAN", "program": "dft", "energy_above_hull_meV_per_atom": 53, "magnetic_order": "none"}, "notes_on_the_results": {"notes": ["Relaxing moves the nearest atoms: 6 C by 0.04 to 0.16 Å outwards.", "A learned potential (PET-OMat) gave DFT its first guess, and found no other low minimum by pushing the atoms around this vacancy. From the undistorted crystal, DFT reached the same energy. The potential also relaxed nearby atoms of other elements into the empty site. Only its lowest result was a further starting structure for DFT, with one Ti moved in from 2.8 Å away. That gave no clearly lower form. No run began with a new bond between the anions around the site that the Ti left, which might lower the form with the moved Ti. Also relaxed: the same site from a starting structure with another element's atom in the empty site, 0.02 eV higher (its largest move is Ti's 2.44 Å and its shortest new contact is C–Ti at 2.36 Å).", "The remaining notes are on the crystal's structure and ground state.", "The crystal lies 53 meV per atom above another structure of this formula, one from our own calculations in space group P6_3/mmc."]}, "run_times": {"this_property": ["The learned potential PET-OMat, relaxations of a supercell with a vacancy (99 atoms, 1 defect position): 60 s on 16 vCPUs (AMD EPYC).", "r²SCAN relaxation in a fixed cell, 3 runs (3×3×3 k-mesh): from 69 s (99 atoms, 6 steps) to 1.7 min (100 atoms, 4 steps) on 16 vCPUs (Intel Xeon), summing to 4.3 min.", "r²SCAN single point, 7 runs: from 24 s (4 atoms, 4,375 k-points) to 1.8 min (99 atoms, 3×3×3 k-mesh, spin-polarised) on 16 vCPUs, summing to 9.8 min.", "r²SCAN single point (4 atoms, 675 k-points): 9 s on 4 vCPUs (Intel Xeon).", "r²SCAN relaxation in a fixed cell (99 atoms, 3×3×3 k-mesh, 6 steps): 56 s on 16 vCPUs (AMD EPYC).", "r²SCAN single point, 2 runs (99 atoms, 3×3×3 k-mesh, spin-polarised): 9.6 to 15 min each on 4 vCPUs (Intel Xeon).", "r²SCAN single point (99 atoms, 175 k-points): 3.3 min on 16 vCPUs (Intel Xeon).", "Together these used 6.8 vCPU-hours.", "Its runs, timed or not, include those on the perfect crystal, but not any shared ones behind its element's energy.", "Besides those, the learned potential PET-OMat, relaxations with an atom of another element moved into the empty site: 12 min on 16 vCPUs (AMD EPYC), for 64 vacancies at once."]}}